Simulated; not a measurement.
{"formula": "SrPdO3", "space_group": "C222_1", "property": "electric field gradients and quadrupole couplings", "method": {"name": "r²SCAN", "program": "dft", "known_error": "In our tests on 74 crystals, 83 quadrupole couplings of various elements lay typically 10% from the measured ones, and within 25% four times in five, though small ones can be far off."}, "notes": ["The gradients are for atoms at rest. Vzz is the tensor's principal value of largest size. A coupling is the size of eQVzz/h, for the isotope's tabulated quadrupole moment Q (Stone, IAEA, INDC(NDS)-0833, 2021). A site's number counts its element's sites in the structure's order.", "The remaining notes are on the crystal's structure and ground state.", "In our tests on compounds of Rh, Ir, Pd, Pt or Au with oxygen or a halogen, the gap in r²SCAN was typically 30 to 50% narrower than HSE06's, which may itself be too wide."], "caution": "Some of these results are doubtful; see the notes after them.", "values": {"sites": {"Sr1": {"Vzz_1e21_V_per_m2": 6.22, "asymmetry": 0.17, "isotope": "87Sr", "quadrupole_coupling_size_MHz": 45.8, "highest_NQR_line_MHz": 7.62}, "Sr2": {"Vzz_1e21_V_per_m2": -7.91, "asymmetry": 0.99, "isotope": "87Sr", "quadrupole_coupling_size_MHz": 58.3, "highest_NQR_line_MHz": 8.9}, "Pd": {"Vzz_1e21_V_per_m2": null}, "O1": {"Vzz_1e21_V_per_m2": 16.0, "asymmetry": 0.37, "Vzz_axis": "at 12° to its shortest bond (to Pd)", "isotope": "17O", "quadrupole_coupling_size_MHz": 9.9, "highest_NQR_line_MHz": 2.9}, "O2": {"Vzz_1e21_V_per_m2": -14.9, "asymmetry": 0.11, "Vzz_axis": "at 89° to its shortest bond (to Pd)", "isotope": "17O", "quadrupole_coupling_size_MHz": 9.2, "highest_NQR_line_MHz": 2.75}, "O3": {"Vzz_1e21_V_per_m2": 15.5, "asymmetry": 0.46, "Vzz_axis": "at 12° to its shortest bond (to Pd)", "isotope": "17O", "quadrupole_coupling_size_MHz": 9.58, "highest_NQR_line_MHz": 2.77}, "O4": {"Vzz_1e21_V_per_m2": -14.6, "asymmetry": 0.33, "Vzz_axis": "at 89° to its shortest bond (to Pd)", "isotope": "17O", "quadrupole_coupling_size_MHz": 9.04, "highest_NQR_line_MHz": 2.66}}}, "structure": {"cell": {"a": 5.618, "b": 9.563, "c": 9.664}, "sites": [["Sr", "4a", 0.0454, 0, 0], ["Sr", "4b", 0, 0.3502, 0.25], ["Pd", "8c", 0.0387, 0.3295, 0.8871], ["O", "4a", 0.6129, 0, 0], ["O", "4b", 0, 0.828, 0.25], ["O", "8c", 0.1458, 0.2455, 0.4593], ["O", "8c", 0.2271, 0.4072, 0.7217]], "relaxed_in": "r²SCAN", "starting_structure": "a calculated one from the Open Quantum Materials Database"}, "ground_state": {"method": "r²SCAN", "program": "dft", "energy_above_hull_meV_per_atom": 9, "magnetic_order": "none"}, "notes_on_the_results": {"notes": ["In 10²¹ V/m², Vzz comes out as +2.3 (asymmetry 0.57) at Pd. That isn't given as a value, since it's what is left of large parts that cancel, on which our codes have disagreed.", "By Löwdin's projections, O1's p orbital along the axis of Vzz holds 1.40 electrons, and the two across it 1.77 each on average; O2's p orbital along the axis of Vzz holds 1.85 electrons, and the two across it 1.49 each on average; O3's p orbital along the axis of Vzz holds 1.41 electrons, and the two across it 1.76 each on average. These counts move charge from anions to cations, so they compare only between sites with like neighbours, and to about 0.03 electron. In our tests such counts followed large changes of a gradient, but not always those of about 10%.", "Where the asymmetry is near 1, Vzz's sign and axis say little."]}, "run_times": {"this_property": ["r²SCAN single point with electric field gradients (20 atoms, 144 k-points): 24 s on 4 vCPUs (AMD EPYC).", "r²SCAN single point (20 atoms, 144 k-points): 50 s on 4 vCPUs (AMD EPYC).", "Together these used 4.9 vCPU-minutes."]}}